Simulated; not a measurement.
{"formula": "MgCrRh6", "space_group": "P4/mmm", "property": "electric field gradients and quadrupole couplings", "method": {"name": "r²SCAN", "program": "dft", "known_error": "In our tests on 74 crystals, none a known magnet or with a U, 83 quadrupole couplings lay typically 10% from the measured ones, but small ones can be far off, and in four salts with nearly degenerate d orbitals Fe's Mössbauer splittings were mostly 1.6 to 3 times too large."}, "notes": ["The gradients are for atoms at rest. Vzz is the tensor's principal value of largest size. A coupling is the size of eQVzz/h, for the isotope's tabulated quadrupole moment Q (Stone, IAEA, INDC(NDS)-0833, 2021). A site's number counts its element's sites in the structure's order.", "The gradients are those of the magnetic state, whose order, uneven filling of the orbitals or slight distortion can give a site a gradient or an asymmetry that the structure's symmetry forbids. Where it makes a site's atoms differ, the largest is given. An NQR line leaves out the hyperfine field of that order, which would split it.", "The remaining notes are on the crystal's structure and ground state.", "r²SCAN puts the magnetic metals Cr, Fe and Co too low in energy beside many of their compounds, so one that has been made can seem unstable, most of all where that element is among its competing phases.", "r²SCAN can give a metal moments that are too large, or that the real one lacks, and can choose the wrong order."], "caution": "Some of these results are doubtful; see the notes after them.", "structure": {"cell": {"a": 3.808, "c": 7.65}, "sites": [["Mg", "1a", 0, 0, 0], ["Cr", "1b", 0, 0, 0.5], ["Rh", "1c", 0.5, 0.5, 0], ["Rh", "1d", 0.5, 0.5, 0.5], ["Rh", "4i", 0, 0.5, 0.2587]], "relaxed_in": "r²SCAN", "starting_structure": "a calculated one from the Alexandria database"}, "values": {"sites": {"Mg": {"Vzz_1e21_V_per_m2": 0.24, "asymmetry": 0.0, "Vzz_axis": "along c", "isotope": "25Mg", "quadrupole_coupling_size_MHz": 1.14, "highest_NQR_line_MHz": 0.343}, "Cr": {"Vzz_1e21_V_per_m2": -0.65, "asymmetry": 0.0, "isotope": "53Cr", "quadrupole_coupling_size_MHz": 2.35, "highest_NQR_line_MHz": 1.18}, "Rh1": {"Vzz_1e21_V_per_m2": -2.21, "asymmetry": 0.0}, "Rh2": {"Vzz_1e21_V_per_m2": -3.2, "asymmetry": 0.0}, "Rh3": {"Vzz_1e21_V_per_m2": -2.3, "asymmetry": 0.06}}}, "ground_state": {"method": "r²SCAN", "program": "dft", "energy_above_hull_meV_per_atom": 27, "magnetic_order": "antiferromagnetic"}, "notes_on_the_results": {"notes": ["At Mg, a coarser mesh of k-points changes the gradient by 7%.", "At Cr, Rh1, Rh2 and Rh3, a coarser mesh of k-points may change the gradient by up to a quarter, or by 0.04 × 10²¹ V/m² where it is small."]}, "run_times": {"this_property": ["r²SCAN single point with electric field gradients, 2 runs (16 atoms, spin-polarised): 20 s (392 k-points) and 39 s (864 k-points) on 16 vCPUs (AMD EPYC)."]}}